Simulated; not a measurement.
{"formula": "RaSrMnAmO6", "space_group": "F-43m", "property": "relaxed structure and formation energy", "method": {"name": "r²SCAN+U (U = 1.7 eV on Mn)", "program": "dft", "known_error": "On oxides and halides with a U in our tests, it missed measured formation enthalpies by 0.03 eV per atom and volumes by 1% on average."}, "notes": ["DFT took every step of the relaxation. No distortion of lower symmetry was looked for, except any that an order of spins or orbitals brings, so the crystal may be unstable against one.", "The values with spin–orbit coupling rest on a further run, with no atom moved and the spins started along c. All the others leave it out. With Pa to Cm we haven't tested the coupling's effect on the formation energy against measurement, and it can differ much between functionals and between programs.", "The hull is built from a list of measured and predicted phases of these elements, in the same method. Most of those were relaxed by a learned potential and then loosely by DFT, which in a few left the potential's cell as it was.", "The energies of the metals with a U, and of O₂, F₂ and Cl₂, each have a shift that is fitted to measured formation enthalpies.", "The density takes Am's mass number as 243.", "Nearly all the compounds of Am and Ra from which the hull is built are copies of like elements' compounds, so a missing competing phase is likelier than usual.", "A partly filled 5f shell has several states in r²SCAN, and a calculation can end in one that is up to 0.1 eV per atom above the lowest, with another gap and another ranking of the magnetic orders. In our tests against measurement, r²SCAN bound trivalent americium too weakly, by about 0.8 eV for each Am atom, and tetravalent by 0.4. So it can make americium divalent where it really isn't.", "The moments on americium are the spins alone, without the orbital moment. In trivalent americium, the usual kind, the orbital moment cancels the spin, so americium may really have no moment.", "Radium and americium have no stable isotopes, so this crystal is radioactive.", "Its gap is called direct or indirect in the zone of the magnetic cell, which is twice as large as the crystal's primitive cell and folds its bands. r²SCAN puts the filled 5f levels of americium too high and the empty ones too low, so the real gap may be much wider than r²SCAN's, as it was by 1.5 to 2 eV in our tests of three dioxides.", "r²SCAN+U can choose the wrong magnetic order, or give one to a crystal that really has none."], "values": {"formation_energy_eV_per_atom": -2.766, "energy_above_hull_meV_per_atom": 75, "band_gap_eV": 0.54, "gap_is_direct": false, "least_direct_gap_eV": 0.62, "density_g_per_cm3": 8.39, "volume_Å3_per_atom": 14.0, "magnetic_order": "antiferromagnetic", "kind_of_order_is_decided_in_this_method": true, "net_moment_μB_per_formula_unit": 0.0, "formation_energy_with_spin_orbit_eV_per_atom": -2.813, "band_gap_with_spin_orbit_eV": 0.46, "dimensions_of_bonding": 3, "is_polar": false, "nearest_neighbours_Å": {"Mn–O": 1.93, "Am–O": 2.19, "Ra–O": 2.92, "Sr–O": 2.92}, "neighbours": {"Ra": "12 O at 2.92 Å [RaO₁₂ cuboctahedron]", "Sr": "12 O at 2.92 Å [SrO₁₂ cuboctahedron]", "Mn": "6 O at 1.93 Å [MnO₆ octahedron]", "Am": "6 O at 2.19 Å [AmO₆ octahedron]", "O": "1 Mn at 1.93 Å, 1 Am at 2.19 Å, 2 Ra at 2.92 Å and 2 Sr at 2.92 Å"}, "shortest_distances_of_other_pairs_Å": {"Ra–Mn": 3.57, "Ra–Am": 3.57, "Sr–Mn": 3.57, "Sr–Am": 3.57}, "lowest_mixture_of_other_formulas": [{"formula": "Sr7Mn4O15", "space_group": "P2_1/c", "share_of_atoms": 0.371, "formation_energy_eV_per_atom": -2.709, "structure_is_from": "the Materials Project"}, {"formula": "Ra4Mn3AmO12", "space_group": "R-3m", "share_of_atoms": 0.286, "formation_energy_eV_per_atom": -2.649, "structure_is_by_analogy": true}, {"formula": "RaAmO3", "space_group": "R-3c", "share_of_atoms": 0.214, "formation_energy_eV_per_atom": -3.113, "structure_is_by_analogy": true}, {"formula": "AmO2", "space_group": "Fm-3m", "share_of_atoms": 0.129, "formation_energy_eV_per_atom": -3.191}], "energy_above_that_mixture_meV_per_atom": 75}, "structure": {"cell": {"a": 8.242}, "sites": [["Ra", "4a", 0, 0, 0], ["Sr", "4b", 0.5, 0.5, 0.5], ["Mn", "4c", 0.25, 0.25, 0.25], ["Am", "4d", 0.75, 0.75, 0.75], ["O", "24g", 0.0157, 0.25, 0.25]], "relaxed_in": "r²SCAN+U (U = 1.7 eV on Mn)", "before_relaxation": {"source": "a guess, made by putting other elements into another crystal's structure, with its cell estimated from like compounds, by learned potentials and a fit to DFT's volumes", "space_group": "F-43m", "cell": {"a": 8.252}, "sites": [["Ra", "4a", 0, 0, 0], ["Sr", "4b", 0.5, 0.5, 0.5], ["Mn", "4c", 0.25, 0.25, 0.25], ["Am", "4d", 0.75, 0.75, 0.75], ["O", "24g", 0.023, 0.25, 0.25]]}}, "notes_on_the_results": {"notes": ["Through its 12 O, Ra shares faces with 6 Sr, 4 Mn and 4 Am, and corners with 12 Ra. Through its 12 O, Sr shares faces with 6 Ra, 4 Mn and 4 Am, and corners with 12 Sr. Through its 6 O, Mn shares faces with 4 Ra and 4 Sr, and corners with 6 Am. Through its 6 O, Am shares faces with 4 Ra and 4 Sr, and corners with 6 Mn.", "The formation energy is relative to bcc Ra, fcc Sr (ferromagnetic in r²SCAN, unlike the real metal; the moments lower that metal by about 8 meV per Sr atom), Mn's fitted energy, distorted double hcp Am (antiferromagnetic in r²SCAN, unlike the real metal) and O₂'s fitted energy.", "Another structure of this formula, one built by analogy with a form of BaSrNdMnO₆, in space group C2/c, lies 6 meV per atom below the crystal. That structure has a formation energy of −2.772 eV per atom and 14.0 Å³ per atom, and is listed with 20 atoms in its primitive cell. On its own mesh of k-points, that structure's gap is 0.5 eV in r²SCAN+U (a full calculation may find another magnetic order, and a gap that differs by about 1 eV).", "The relaxed crystal is itself among the listed phases, one built by analogy with a form of BaSrSmMnO₆.", "In its magnetic order, a distortion strains the crystal by up to 1.0% and shifts atoms by up to 0.01 Å, which is averaged out in the structure that is given. Before that averaging, Am has 6 O (4 at 2.17 and 2 at 2.22 Å).", "Occupations of the d shells' natural orbitals, out of 1 for each spin, with U = 1.7 eV on Mn: Mn, majority 0.99 × 3, 0.55, 0.48 and minority 0.30, 0.29, 0.13, 0.12 × 2.", "Spin–orbit coupling changes the gap by at most a third, and on average narrows the direct gaps by under a third of the least one, so the bands are taken not to be inverted by it."]}, "run_times": {"relaxation_and_ground_state": ["r²SCAN+U single point, 17 runs (spin-polarised): from 16 s (10 atoms, 5×5×5 k-mesh, light settings) to 2.6 min (20 atoms, 64 k-points, light settings) on 4 vCPUs (Intel Xeon), summing to 16 min.", "r²SCAN+U single point, 2 runs (20 atoms, spin-polarised): 45 s (150 k-points) and 79 s (288 k-points) on 16 vCPUs.", "r²SCAN+U search for the lowest filling of the orbitals (10 atoms, 16 k-points, spin-polarised, light settings): 3.5 min on 4 vCPUs (Intel Xeon).", "r²SCAN+U relaxation, 3 runs (spin-polarised): from 59 s (10 atoms, 7×7×7 k-mesh, 7 steps) to 6.5 min (20 atoms, 150 k-points, 7 steps) on 16 vCPUs (Intel Xeon), summing to 8.8 min.", "r²SCAN+U single point with band energies, 5 runs (20 atoms, 150 k-points, spin-polarised): from 28 s (bands at 10 k-points) to 57 s (bands at 68 k-points) on 16 vCPUs (Intel Xeon), summing to 3.4 min.", "r²SCAN+U single point with band energies (20 atoms, 36 k-points, bands at 11 k-points, spin-polarised): 97 s on 4 vCPUs (Intel Xeon).", "r²SCAN+U+SOC single point with band energies, 2 runs (20 atoms, 36 k-points): 3.1 min (bands at 11 k-points) and 8.3 min (with a search for the band edges over many further k-points) on 16 vCPUs (Intel Xeon).", "Together these used 8.3 vCPU-hours."]}}